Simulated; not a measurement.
{"subject": "Diffusion of one Y adatom on Mg(0001)", "series": ["Adatoms on Mg(0001), in which the adatom changes", "Y adatoms on metals' close-packed faces, in which the substrate's metal changes"], "substrate": "The cell has Mg₆₄ and one adatom, in 12.71 × 12.71 Å at 60°, and is 23.2 Å high. It was cut from the hcp crystal (a = 3.177 Å in r²SCAN+rVV10, and r²SCAN+rVV10's c/a of 1.618), with close-packed rows along x, and its lowest 32 atoms are held. The clean slab was relaxed in each semilocal method, also from one random shake, which found nothing lower by over 0.02 eV. No other reconstruction was tried, whatever the real face does.", "method": {"r²SCAN+rVV10": "Plane-wave PAW in the DFT code, with a cutoff of 450 eV (the middle of a smooth one), 3 × 3 k-points centred on Γ, Gaussian smearing of 0.15 eV extrapolated to zero, and a dipole correction. Spin is collinear, with a free moment. Each site and saddle is converged to 0.03 eV/Å on DFT's own forces, and each saddle's DFT curvature along its path is negative or nearly zero, unless a doubt says otherwise. Forces had an SCF tolerance of 1e-6 eV an atom, which is looser than the default. Each energy had the default, and the program's search for lower electronic states.", "PBEsol": "Converged in the same way at its own lattice constant (-0.0%), with a cutoff of 420 eV. Its points began at r²SCAN+rVV10's, and it had no search of its own for other sites or paths.", "RPBE": "Converged in the same way at its own lattice constant (+1.7%), with a cutoff of 420 eV. Its points began at r²SCAN+rVV10's, and it had no search of its own for other sites or paths.", "search": "The learned potential PET-MAD-S v1.6.0, corrected to this case's 8 r²SCAN+rVV10 points, proposed the structures. From 6 unlike places it found 1 site and traced 1 path between sites. Exchange with the surface's atoms isn't covered. Every energy here is DFT's, but which sites a saddle joins, and the stability of each point in other directions, rest on that corrected potential.", "left_out": "The energies have no zero-point or thermal part, and no spin–orbit coupling. The cell is neutral, and the surface has no defects but those named."}, "known_errors": ["Against 87 measured barriers on flat faces, mostly of metals, r²SCAN+rVV10's median error is 26% (0.08 eV), more often too high than too low, which misses our mark of 20%. Between cases that share an adatom or a substrate and differ by over 0.1 eV, it has the right order in 169 of 186 pairs, with a mean error of 47% of the mean difference. The measurements have errors too, and those of different laboratories sometimes differ severalfold. On the 67 that all three have, the median errors are 25% in r²SCAN+rVV10, 26% in PBEsol and 19% in RPBE.", "Against 26 measured adsorption energies of metal atoms, nearly all on metals, r²SCAN+rVV10's median error is 26% (0.53 eV; always guessing the measured median gives 15%), and it binds too strongly in 21. That misses our mark of 10%.", "A harder search from other starts, begun on another potential, was made for 24 random cases of this sort. It changed none of 31 barriers by over 0.03 eV, and 2 more had a value in only one of the searches. Rearranged structures are only met by chance, and it met one over 0.1 eV below the usual search's lowest in 1 of those cases. In one its lowest site was 1.6 eV (20%) higher.", "In 15 random cases on flat metals, two more layers with a finer k-mesh and more vacuum changed barriers by a mean of 0.01 eV (2% of their mean size) and at most 0.03 eV, and adsorption energies by a mean of 0.04 eV (1% or less of their mean size) and at most 0.14 eV. In 1 case the larger cell gave no barrier. In one more the two cells' lowest sites were unlike structures, 2.8 eV apart.", "In 11 random cases on flat metals, a wider cell changed barriers by a mean of 0.01 eV (3% of their mean size) and at most 0.07 eV, and adsorption energies by a mean of 0.04 eV (1% of their mean size) and at most 0.11 eV. In one more the two cells' lowest sites were unlike structures, 1.1 eV apart."], "meanings": "An adsorption energy is from the clean slab and the free atom, and is negative where the atom binds. A barrier for hopping is the highest saddle on the lowest route that was found from the adatom's lowest site to a copy of it, less that site's energy. A structure counts as rearranged, and not as a site, if an atom of the slab has left its place, or if the adatom lies over 2 Å below where it would touch the slab from above (by covalent radii).", "energies_eV": {"barrier for hopping, in the easiest direction": {"r²SCAN+rVV10": 0.131, "PBEsol": 0.103, "RPBE": 0.077}, "adsorption energy": {"r²SCAN+rVV10": -2.461, "PBEsol": -2.735, "RPBE": -2.094}}, "agreement_between_methods": ["The barrier for hopping spans 0.054 eV among these 3 methods, or 52% of their mean size.", "The adsorption energy spans 0.641 eV among these 3 methods, or 26% of their mean size.", "They agree on the sign of each energy that more than one of them gives."], "rates_per_second": {"about": "At 25, 100, 250 and 400 °C, for crossing one copy of that saddle from the site that its barrier counts from, by transition-state theory with no tunnelling or recrossing. Every method takes r²SCAN+rVV10's prefactors, which treat the adatom alone, on a held slab, as a quantum harmonic oscillator. The prefactors haven't been checked against measurements, and an error of 0.1 eV in a barrier changes a rate 49-fold at 25 °C and 5.6-fold at 400 °C.", "hopping, in the easiest direction": {"prefactor": "1.2e12, 1.2e12, 1.2e12, 1.2e12 (from vibrations of 1.2, 1.2 and 4.2 THz at the site, and 1.3 and 3.7 THz across the saddle)", "note": "The barrier is under 3 kT from 25 °C in RPBE, and from 250 °C in r²SCAN+rVV10 and PBEsol. The motion is then no longer by separate hops, and the rate is only a scale.", "r²SCAN+rVV10": "7.3e9, 2.0e10, 6.5e10, 1.2e11", "PBEsol": "2.2e10, 4.8e10, 1.2e11, 2.0e11", "RPBE": "6.0e10, 1.1e11, 2.2e11, 3.1e11", "fastest_over_slowest": "8.2, 5.4, 3.3, 2.5"}}, "routes_in_r²SCAN+rVV10": {"barrier for hopping, in the easiest direction": "Routes of this height span the whole plane. On the corrected potential one of them has 1 move, of 3.2 Å, and advances by (-3.2, 0.0) Å."}, "sites_and_saddles_in_r²SCAN+rVV10": {"lowest site": {"nearest_neighbours_A": "1 Mg at 2.82", "height_over_the_clean_slab's_outermost_atom_A": 2.06, "most_displaced_atom_of_the_slab": "Mg, by 0.75 Å", "adatom's_Hirshfeld_moment_muB": 0.82, "cell's_moment_muB": 1.06, "change_in_the_work_function_eV": -0.66, "atoms_around_the_adatom_A": "Y 0.00 0.00 0.00; Mg -0.02 -0.02 -2.82; Mg 1.53 2.65 -1.96; Mg 3.07 -0.01 -1.96; Mg -1.57 2.65 -1.96; Mg 1.52 -2.69 -1.96; Mg -3.10 -0.01 -1.95; Mg -1.55 -2.69 -1.95"}, "saddle of the hop": {"energy_over_the_lowest_site_eV": 0.131, "place": "a bridge", "nearest_neighbours_A": "2 Mg at 3.04, 1 Mg at 3.39, 1 Mg at 3.42", "height_over_the_clean_slab's_outermost_atom_A": 2.19, "most_displaced_atom_of_the_slab": "Mg, by 0.35 Å", "adatom's_Hirshfeld_moment_muB": 0.91, "cell's_moment_muB": 1.07, "change_in_the_work_function_eV": -0.79, "adatom's_rough_share_of_the_motion_along_the_path": 0.78, "atoms_around_the_adatom_A": "Y 0.00 0.00 0.00; Mg 1.69 0.06 -2.52; Mg -1.69 0.07 -2.52; Mg 0.00 -2.62 -2.15; Mg 0.00 2.71 -2.08; Mg 3.16 -2.69 -2.17; Mg -3.17 -2.69 -2.17"}}, "clean_surface": {"work_function_eV": {"r²SCAN+rVV10": 3.96, "PBEsol": 3.86, "RPBE": 3.73}}, "free_atom": {"moment_muB": {"r²SCAN+rVV10": 1.0, "PBEsol": 1.0, "RPBE": 1.0}}, "run_times": ["r²SCAN+rVV10 relaxation of a bulk metal in the DFT code (2 atoms): 15 s on 8 vCPUs (AMD EPYC).", "r²SCAN+rVV10 relaxation of a clean slab (64 atoms): 142 s on 16 vCPUs (AMD EPYC).", "search for sites and paths on the learned potential PET-MAD-S v1.6.0 (65 atoms): 47 s on 8 vCPUs (Intel Xeon).", "r²SCAN+rVV10 single points that steer the search in the DFT code, 3 runs (65 atoms): 15 to 18 s each on one H100.", "search for sites and paths on the learned potential PET-MAD-S v1.6.0, corrected to the DFT points so far, 2 runs (65 atoms): 103 to 108 s each on 8 vCPUs (Intel Xeon).", "r²SCAN+rVV10 points that settle a minimum, and its search for lower states, in the DFT code (65 atoms): 38 s on one H100.", "r²SCAN+rVV10 points that settle a saddle, and its search for lower states, in the DFT code (65 atoms): 55 s on one H100.", "r²SCAN+rVV10 single point of a clean slab, with the search for lower states, in the DFT code (64 atoms): 157 s on 16 vCPUs (AMD EPYC).", "r²SCAN+rVV10 states of a free atom in the DFT code (1 atoms): 132 s on 8 vCPUs (Intel Xeon).", "r²SCAN+rVV10 single points for the adatom's vibrations in the DFT code, 2 runs (65 atoms): 31 to 36 s each on one H100.", "PBEsol relaxation of a bulk metal in the DFT code (2 atoms): 7 s on 8 vCPUs (AMD EPYC).", "PBEsol relaxation of a clean slab, 2 runs (64 atoms): 26 to 138 s each on 16 vCPUs (AMD EPYC, Intel Xeon).", "PBEsol single point of a clean slab, with the search for lower states, in the DFT code (64 atoms): 162 s on 16 vCPUs (Intel Xeon).", "PBEsol states of a free atom in the DFT code (1 atoms): 35 s on 8 vCPUs (Intel Xeon).", "PBEsol points that settle a minimum, and its search for lower states, in the DFT code (65 atoms): 34 s on one H100.", "PBEsol points that settle a saddle, and its search for lower states, in the DFT code (65 atoms): 28 s on one H100.", "RPBE relaxation of a bulk metal in the DFT code (2 atoms): 7 s on 8 vCPUs (AMD EPYC).", "RPBE relaxation of a clean slab, 2 runs (64 atoms): 17 to 274 s each on 16 vCPUs (AMD EPYC, Intel Xeon).", "RPBE single point of a clean slab, with the search for lower states, in the DFT code (64 atoms): 136 s on 16 vCPUs (AMD EPYC).", "RPBE states of a free atom in the DFT code (1 atoms): 20 s on 8 vCPUs (AMD EPYC).", "RPBE points that settle a minimum, and its search for lower states, in the DFT code (65 atoms): 24 s on one H100.", "RPBE points that settle a saddle, and its search for lower states, in the DFT code (65 atoms): 39 s on one H100."]}